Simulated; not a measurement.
{"material": "HfO2 with Al on 6.25% of the cation sites and compensating vacancies on 1.56% of the O sites, as a (111) film at +1% biaxial strain", "series": ["Fluorite oxides with 2 Al on cation sites and 1 anion vacancy, in a cell of 32 formula units, as a (111) film at +1% strain: the host changes", "HfO2 with 2 Al on cation sites and 1 anion vacancy, in a cell of 32 formula units, as a (111) film: the strain changes", "HfO2 with 2 X on cation sites and 1 anion vacancy, in a cell of 32 formula units, as a (111) film at +1% strain: the element X changes"], "method": "Plane-wave PAW DFT in our DFT code, with static nuclei, in a neutral periodic cell of 32 formula units, Hf30Al2O63. Structures were searched with the learned potential PET-MAD, which also proposed the steps, and relaxed on r²SCAN+rVV10's forces at the k-point (¼, ¼, ¼). Values in r²SCAN, PBEsol and LDA are each relaxed again in that functional, on its own lattice, and HSE06's are single points on the r²SCAN+rVV10 structures. Energies, gaps and charges are taken on four k-points that include Γ, after a search for lower electronic states, which also tries spin in the main method, and in the others if the gap is narrow. A gap is between the last filled and the first empty level there, a defect's included. The smooth cutoff is centred at 570 eV, or 510 eV in HSE06. The film is a bulk cell with no surfaces, whose plane is held at this strain from the same composition's stress-free polar phase (positive is tensile). It can stretch and shear out of that plane. The polar phase's long axis is a, its polar and spacer layers alternate along b, and its polar axis is c. Space groups are those of the pure oxides. The starting state was tested for a plateau by relaxing its atoms further, towards 0.001 eV/Å, and then its cell if they moved, and any fall of over 0.5 meV per formula unit was kept. The reversed states and any minimum on a route weren't tested so. The cations are in one fixed quasi-random arrangement. Coordinations are Hoppe's effective ones, with their weighted bond lengths. The dopants' and vacancies' sites aren't searched again in the reversed state, so it can differ in energy. Uniform reversal is a climbing elastic band on which the rows of anions along c are held in step, as is the ions' net shift along a and b. The atoms are otherwise free. A barrier is its top over the starting state. That top wasn't tested for a second unstable direction, so a lower way may lie beside it. The polarisation is half the charge that a reversal moves along c, by Berry phases. Those phases, and the images' and the reversed state's energies, are at (¼, ¼, ¼). The steepest slope is the field along c at which the band's own path would run downhill throughout. Nothing is relaxed in a field, so it only estimates the intrinsic coercive field. Real films switch by nuclei and moving walls, at lower fields. The free path holds no atoms, and its barrier depends on the cell's size. It was searched with PET-MAD, on which its way between the saddles rests. The other methods have only the saddle that is highest in the main one.", "known_errors": ["The checks against measurements give mean differences, for r²SCAN+rVV10 unless another method is named. Our marks were set beforehand. A value's is in brackets, and changes between compositions or stresses have to be within 50% of their size, with 80% going the right way.", "The polarisation by the tetragonal route, against spontaneous ones inferred from Y-doped HfO2 films: 12% off on 3 values (mark 20%). This met our marks.", "That polarisation, against √3 times the remanent one of (111) HfO2 films with Ce, Y or Zr: 2.1 times as large on 5 values (mark 20%); the changes are 46% off; 2 of 2 go the right way. This missed our marks. A remanent value counts only the part of a film that is polar and switches.", "The steepest slope of a uniform reversal's energy against its polarisation, on the route where it's least, against the coercive fields along c of (111) HfO2 films with Ce, Y or Zr: 7.7 times as large on 5 values (mark 50%). This missed our marks. Films switch by nuclei and moving walls.", "Barriers have no measured values. Other dopants weren't checked, nor the effects of vacancies or strain.", "VASP's r²SCAN+rVV10 differs by 4% on 22 barriers (of 74 meV per formula unit on average).", "In undoped crystals, on 24 barriers (of 106 meV per formula unit on average), the differences from the RPA are 5% for r²SCAN+rVV10, 7% for r²SCAN, 5% for PBEsol, 9% for LDA and 12% for HSE06.", "The free path is searched twice, the second time harder, and the lower sound one is kept. ", "Our DFT code warns that the Berry phases' mesh is coarse, but 2×2×4 k-points changed 15 polarisations by 0.3% at most.", "Another quasi-random arrangement of the dopants changed 48 uniform barriers by 11% on average, and 37 meV per formula unit at most."], "starting_state": {"r²SCAN+rVV10": {"a_b_c_A": [5.252, 5.01, 5.04], "angles_deg": [90.9, 90.7, 90.7], "volume_per_cation_site_A3": 33.15, "by_element": {"Al": {"coordination": 5.1, "bond_A": 1.916, "bader_charge_e": 2.59}, "Hf": {"coordination": 6.5, "bond_A": 2.126, "bader_charge_e": 2.73}, "O": {"coordination": 3.3, "bond_A": 2.11, "bader_charge_e": -1.38}}, "mean_anion_shifts_from_fluorite_A": {"tetragonal_along_a": 0.36, "polar_along_c": 0.234, "antipolar_along_c": 0.256}, "mean_stress_in_the_plane_GPa": 2.7}, "gap_eV": {"r²SCAN+rVV10": 4.19, "HSE06": 5.33}}, "uniform_reversal": {"by the tetragonal structure": {"motion": "The threefold oxygens go back through their fluorite sites, and the same layers end polar.", "barrier_meV_per_formula_unit": {"r²SCAN+rVV10": 60.3, "r²SCAN": 55.4, "PBEsol": 57.2, "LDA": 61.0, "HSE06": 55.0}, "polarisation_uC_per_cm2": {"r²SCAN+rVV10": 42.1, "r²SCAN": 39.2, "PBEsol": 43.2, "LDA": 46.6}, "steepest_slope_as_a_field_there_and_back_MV_per_cm": {"r²SCAN+rVV10": [12.1, 7.6], "r²SCAN": [11.1, 7.0], "PBEsol": [11.2, 7.8], "LDA": [12.1, 7.8]}, "reversed_state's_energy_meV_per_formula_unit": {"r²SCAN+rVV10": 40.9, "r²SCAN": 38.5, "PBEsol": 37.2, "LDA": 40.6}, "r²SCAN+rVV10": {"tetragonal_minimum": "a distorted one, in which only 46% of the Hf and Zr that could have eight bonds keep them", "polarisation_normal_to_the_film_uC_per_cm2": 24.3, "anions'_mean_travel_against_the_cations_A": 0.459, "effective_charge_of_an_anion_over_that_travel_e": -1.93, "images": {"charge_switched_uC_per_cm2": [0.0, 6.0, 12.8, 20.3, 28.7, 37.2, 43.5, 47.2, 54.6, 64.5, 70.7, 77.1, 84.3], "energy_meV_per_formula_unit": [0.0, 7.8, 24.4, 38.6, 43.1, 38.5, 33.1, 39.4, 52.6, 60.5, 56.8, 47.1, 40.9], "largest_force_left_eV_per_A": 0.05}}, "top": {"r²SCAN+rVV10": {"a_b_c_A": [5.249, 5.042, 5.05], "angles_deg": [90.4, 90.7, 90.4], "volume_per_cation_site_A3": 33.41, "by_element": {"Al": {"coordination": 4.4, "bond_A": 1.88, "bader_charge_e": 2.59}, "Hf": {"coordination": 6.1, "bond_A": 2.112, "bader_charge_e": 2.73}, "O": {"coordination": 3.0, "bond_A": 2.096, "bader_charge_e": -1.38}}, "mean_anion_shifts_from_fluorite_A": {"tetragonal_along_a": 0.341, "polar_along_c": -0.111, "antipolar_along_c": -0.131}, "mean_stress_in_the_plane_GPa": 2.9}, "gap_eV": {"r²SCAN+rVV10": 4.36, "HSE06": 5.51}}}, "with the layers changing roles": {"motion": "The spacer layers turn polar as the polar ones turn into spacers. Halfway is the Pbcn structure, or the tetragonal one where the antipolar shift vanishes.", "barrier_meV_per_formula_unit": {"r²SCAN+rVV10": 61.2, "r²SCAN": 41.9, "PBEsol": 59.8, "HSE06": 35.3}, "HSE06_along_the_band": {"about": "The r²SCAN+rVV10 top is image 8, where the start is 0. HSE06 was run on each inner image whose r²SCAN+rVV10 energy over the start is positive and exceeds 80% of HSE06's at that top, and its highest counts as its top. Its own path wasn't relaxed.", "energy_by_image_meV_per_formula_unit": {"3": 28.2, "4": 33.2, "5": 30.3, "6": 28.5, "7": 28.6, "8": 33.2, "9": 35.3, "10": 29.8, "11": 23.6}}, "polarisation_uC_per_cm2": {"r²SCAN+rVV10": 42.2, "r²SCAN": 39.4, "PBEsol": 43.2, "LDA": 46.5}, "steepest_slope_as_a_field_there_and_back_MV_per_cm": {"r²SCAN+rVV10": [13.0, 8.7], "r²SCAN": [10.5, 5.4], "PBEsol": [13.0, 8.3], "LDA": [15.8, 11.7]}, "reversed_state's_energy_meV_per_formula_unit": {"r²SCAN+rVV10": 25.4, "r²SCAN": 24.1, "PBEsol": 25.4, "LDA": 28.3}, "antipolar_shift_near_halfway_A": {"r²SCAN+rVV10": 0.3, "r²SCAN": 0.31, "PBEsol": 0.3, "LDA": 0.26}, "r²SCAN+rVV10": {"polarisation_normal_to_the_film_uC_per_cm2": 24.3, "anions'_mean_travel_against_the_cations_A": 0.459, "effective_charge_of_an_anion_over_that_travel_e": -1.93, "images": {"charge_switched_uC_per_cm2": [0.0, 6.9, 14.7, 22.4, 29.9, 38.0, 40.6, 48.3, 53.8, 61.4, 69.2, 77.3, 84.5], "energy_meV_per_formula_unit": [0.0, 7.4, 26.0, 45.4, 57.1, 60.7, 60.6, 60.9, 61.4, 57.1, 44.5, 31.4, 25.4], "largest_force_left_eV_per_A": 0.06}}, "top": {"r²SCAN+rVV10": {"a_b_c_A": [5.428, 4.971, 5.115], "angles_deg": [90.5, 88.0, 89.1], "volume_per_cation_site_A3": 34.48, "by_element": {"Al": {"coordination": 5.1, "bond_A": 1.902, "bader_charge_e": 2.59}, "Hf": {"coordination": 5.8, "bond_A": 2.09, "bader_charge_e": 2.73}, "O": {"coordination": 2.9, "bond_A": 2.077, "bader_charge_e": -1.38}}, "mean_anion_shifts_from_fluorite_A": {"tetragonal_along_a": 0.452, "polar_along_c": -0.062, "antipolar_along_c": 0.286}, "mean_stress_in_the_plane_GPa": 1.4}, "gap_eV": {"r²SCAN+rVV10": 4.27, "HSE06": 5.41}}}, "across the cation planes": {"motion": "The threefold oxygens go on through a plane of cations, by the Pbcm structure. That moves charge the opposite way to the other two routes.", "barrier_meV_per_formula_unit": {"r²SCAN+rVV10": 168.1, "r²SCAN": 181.4, "PBEsol": 165.2, "LDA": 161.9, "HSE06": 193.0}, "polarisation_uC_per_cm2": {"r²SCAN+rVV10": 74.1, "r²SCAN": 75.9, "PBEsol": 73.1, "LDA": 72.0}, "steepest_slope_as_a_field_there_and_back_MV_per_cm": {"r²SCAN+rVV10": [18.3, 17.4], "r²SCAN": [18.7, 18.3], "PBEsol": [18.1, 17.8], "LDA": [18.9, 19.0]}, "reversed_state's_energy_meV_per_formula_unit": {"r²SCAN+rVV10": 17.5, "r²SCAN": 16.8, "PBEsol": 16.4, "LDA": 17.4}, "r²SCAN+rVV10": {"polarisation_normal_to_the_film_uC_per_cm2": 42.7, "anions'_mean_travel_against_the_cations_A": 0.767, "effective_charge_of_an_anion_over_that_travel_e": -2.03, "images": {"charge_switched_uC_per_cm2": [0.0, 7.7, 19.7, 34.7, 54.4, 76.2, 97.5, 114.5, 128.7, 140.2, 148.1], "energy_meV_per_formula_unit": [0.0, 9.8, 51.3, 98.4, 145.6, 167.8, 152.0, 112.6, 63.8, 28.6, 17.5], "largest_force_left_eV_per_A": 0.06}}, "top": {"r²SCAN+rVV10": {"a_b_c_A": [5.255, 4.959, 5.01], "angles_deg": [91.9, 91.0, 91.2], "volume_per_cation_site_A3": 32.61, "by_element": {"Al": {"coordination": 4.8, "bond_A": 1.909, "bader_charge_e": 2.59}, "Hf": {"coordination": 6.2, "bond_A": 2.123, "bader_charge_e": 2.72}, "O": {"coordination": 3.1, "bond_A": 2.096, "bader_charge_e": -1.38}}, "mean_anion_shifts_from_fluorite_A": {"tetragonal_along_a": 0.36, "polar_along_c": 0.626, "antipolar_along_c": 0.624}, "mean_stress_in_the_plane_GPa": 5.0}, "gap_eV": {"r²SCAN+rVV10": 4.03, "HSE06": 5.17}}}}, "easiest_uniform_route": {"r²SCAN+rVV10": "by the tetragonal structure or with the layers changing roles (within 2 meV)", "r²SCAN": "with the layers changing roles", "PBEsol": "by the tetragonal structure", "LDA": "by the tetragonal structure", "HSE06": "with the layers changing roles"}, "lowest_free_path_found": {"search": "PET-MAD relaxed 14 paths, towards 3 reversed states. The one that was kept, by its r²SCAN+rVV10 top, began as the route by the tetragonal structure, taken as a moving front. It has 3 high summits in PET-MAD, of which r²SCAN+rVV10 refined 1.", "barrier_meV_per_formula_unit": {"r²SCAN+rVV10": 45.2, "r²SCAN": 42.4, "PBEsol": 42.0, "LDA": 44.5}, "r²SCAN+rVV10": {"barrier_eV_per_cell": 1.45, "barrier_over_the_lowest_uniform_one": 0.75, "rows_of_oxygen_at_the_top": {"under a fifth of the way": 0, "on their way": 4, "over four fifths of the way": 4}}, "top": {"r²SCAN+rVV10": {"a_b_c_A": [5.215, 5.045, 5.046], "angles_deg": [90.4, 91.1, 90.7], "volume_per_cation_site_A3": 33.19, "by_element": {"Al": {"coordination": 5.1, "bond_A": 1.912, "bader_charge_e": 2.59}, "Hf": {"coordination": 6.2, "bond_A": 2.116, "bader_charge_e": 2.73}, "O": {"coordination": 3.1, "bond_A": 2.1, "bader_charge_e": -1.38}}, "mean_anion_shifts_from_fluorite_A": {"tetragonal_along_a": 0.334, "polar_along_c": -0.131, "antipolar_along_c": -0.113}, "mean_stress_in_the_plane_GPa": 1.5}, "gap_eV": {"r²SCAN+rVV10": 4.54, "HSE06": 5.69}}}, "changes": {"from": "HfO2 with Al on 6.25% of the cation sites and compensating vacancies on 1.56% of the O sites, as a (111) film at 0% biaxial strain", "the barrier to uniform reversal by the tetragonal structure, in meV per formula unit": {"r²SCAN+rVV10": 4.4, "r²SCAN": 5.0, "PBEsol": 5.4, "LDA": 4.4, "HSE06": 9.1, "methods_agree_on_the_sign": "yes"}, "the barrier to uniform reversal with the layers changing roles, in meV per formula unit": {"r²SCAN+rVV10": -0.5, "r²SCAN": -0.8, "PBEsol": 0.4, "HSE06": -0.3, "methods_agree_on_the_sign": "too close to tell among these, but there is no value in LDA", "note": "The other case's record lists a doubt on this."}, "the barrier to uniform reversal across the cation planes, in meV per formula unit": {"r²SCAN+rVV10": 10.1, "r²SCAN": 9.7, "PBEsol": 9.0, "LDA": 10.0, "HSE06": 9.3, "methods_agree_on_the_sign": "yes"}, "the barrier on the lowest free path found, in meV per formula unit": {"r²SCAN+rVV10": 0.9, "r²SCAN": 1.6, "PBEsol": 1.4, "LDA": -0.2, "methods_agree_on_the_sign": "too close to tell"}, "the polarisation that reverses by the tetragonal structure, in μC/cm²": {"r²SCAN+rVV10": -2.2, "r²SCAN": -2.4, "PBEsol": -2.1, "LDA": -1.7, "methods_agree_on_the_sign": "yes"}, "the polarisation that reverses across the cation planes, in μC/cm²": {"r²SCAN+rVV10": 1.7, "r²SCAN": 1.9, "PBEsol": 1.7, "LDA": 1.4, "methods_agree_on_the_sign": "yes"}}, "r²SCAN+rVV10_structure_at_the_top_by_the_tetragonal_structure": {"cell_A": [[10.498, -0.013, -0.066], [-0.052, 10.084, -0.066], [-0.052, -0.013, 10.1]], "fractional_positions": {"Al": "0.9962 0.9922 0.0173; 0.2682 0.4985 0.2762", "Hf": "0.0075 0.0003 0.5248; 0.0017 0.2416 0.2584; 0.0160 0.2362 0.7764; 0.9896 0.5005 0.0172; 0.9890 0.4987 0.5141; 0.0007 0.7528 0.2659; 0.9925 0.7416 0.7669; 0.2620 0.0076 0.2801; 0.2670 0.0156 0.7630; 0.2432 0.2486 0.0344; 0.2356 0.2679 0.5049; 0.2591 0.4992 0.7744; 0.2437 0.7305 0.0513; 0.2375 0.7393 0.5245; 0.4861 0.0051 0.0275; 0.4944 0.0006 0.5289; 0.5122 0.2480 0.2784; 0.5125 0.2474 0.7800; 0.4887 0.5052 0.0294; 0.4862 0.5014 0.5253; 0.5104 0.7520 0.2741; 0.5024 0.7482 0.7765; 0.7641 0.9965 0.2676; 0.7671 0.9989 0.7716; 0.7415 0.2332 0.0199; 0.7398 0.2378 0.5193; 0.7586 0.4984 0.2672; 0.7575 0.4958 0.7655; 0.7384 0.7411 0.0217; 0.7355 0.7381 0.5246", "O": "0.1555 0.1274 0.1634; 0.0985 0.1355 0.4028; 0.1564 0.1306 0.6466; 0.1061 0.0892 0.9027; 0.0783 0.3517 0.1068; 0.1601 0.3910 0.3685; 0.0842 0.3628 0.6216; 0.1684 0.3525 0.8724; 0.1548 0.6132 0.1820; 0.0763 0.6554 0.4277; 0.1426 0.6226 0.6660; 0.0986 0.6469 0.9179; 0.0895 0.8619 0.1016; 0.1621 0.8764 0.3850; 0.1010 0.8764 0.6581; 0.3986 0.1350 0.1539; 0.3530 0.1292 0.4118; 0.4058 0.1211 0.6633; 0.3570 0.1370 0.9054; 0.3287 0.4007 0.1342; 0.4063 0.3783 0.3817; 0.3370 0.3877 0.6299; 0.4182 0.3910 0.8771; 0.3983 0.6385 0.1508; 0.3348 0.6172 0.3997; 0.3923 0.6317 0.6501; 0.3456 0.6301 0.9053; 0.3390 0.8898 0.1350; 0.4153 0.8841 0.3813; 0.3412 0.8857 0.6276; 0.3953 0.8851 0.8818; 0.6482 0.1100 0.1458; 0.6018 0.1128 0.3971; 0.6537 0.1060 0.6443; 0.6049 0.1079 0.8968; 0.5825 0.3532 0.1195; 0.6645 0.3579 0.3704; 0.5816 0.3493 0.6193; 0.6718 0.3515 0.8690; 0.6452 0.6105 0.1418; 0.5928 0.6140 0.3942; 0.6400 0.6063 0.6425; 0.5960 0.6130 0.8933; 0.5872 0.8577 0.1207; 0.6685 0.8584 0.3746; 0.5878 0.8518 0.6253; 0.6663 0.8560 0.8702; 0.9070 0.1108 0.1271; 0.8495 0.1460 0.3776; 0.9044 0.1296 0.6365; 0.8546 0.1472 0.8793; 0.8357 0.3801 0.1160; 0.9169 0.3984 0.3576; 0.8303 0.3906 0.6089; 0.9254 0.4009 0.8547; 0.8979 0.6230 0.1438; 0.8412 0.6398 0.3866; 0.8887 0.6277 0.6417; 0.8479 0.6343 0.8902; 0.8412 0.8682 0.1327; 0.9218 0.9041 0.3698; 0.8479 0.8782 0.6250; 0.9258 0.8973 0.8785"}}, "run_times": ["tighter r²SCAN+rVV10 relaxations of the phases in our DFT code, 7 runs (95 atoms): 57 to 222 s each on 8 vCPUs (AMD EPYC, AMD EPYC 9755, Intel Xeon).", "one route's r²SCAN+rVV10 relaxations and elastic bands in our DFT code, with starts and steps from PET-MAD, 4 runs (95 atoms): 818 to 2,113 s each on 8 vCPUs (AMD EPYC, Intel Xeon).", "a search for paths with PET-MAD, and its r²SCAN+rVV10 saddles in our DFT code, 2 runs (95 atoms): 1,015 to 1,389 s each on 16 vCPUs (AMD EPYC, Intel Xeon).", "r²SCAN+rVV10 single points in our DFT code, with a search for lower electronic states and Bader charges (95 atoms): 3,447 s on 8 vCPUs (Intel Xeon).", "the phases, bands and saddle relaxed again in r²SCAN, in our DFT code, with steps from PET-MAD (95 atoms): 2,868 s on 8 vCPUs (Intel Xeon).", "tighter r²SCAN relaxations of the phases in our DFT code (95 atoms): 780 s on 8 vCPUs (Intel Xeon).", "r²SCAN single points in our DFT code, with a search for lower electronic states (95 atoms): 1,290 s on 8 vCPUs (Intel Xeon).", "the phases, bands and saddle relaxed again in PBEsol, in our DFT code, with steps from PET-MAD (95 atoms): 3,508 s on 8 vCPUs (Intel Xeon).", "tighter PBEsol relaxations of the phases in our DFT code (95 atoms): 277 s on 8 vCPUs (Intel Xeon).", "PBEsol single points in our DFT code, with a search for lower electronic states (95 atoms): 343 s on 8 vCPUs (Intel Xeon).", "the phases, bands and saddle relaxed again in LDA, in our DFT code, with steps from PET-MAD (95 atoms): 2,853 s on 8 vCPUs (Intel Xeon).", "tighter LDA relaxations of the phases in our DFT code (95 atoms): 263 s on 8 vCPUs (Intel Xeon).", "LDA single points in our DFT code, with a search for lower electronic states (95 atoms): 541 s on 8 vCPUs (Intel Xeon).", "HSE06 single points in our DFT code, with a search for lower electronic states (95 atoms): 3,009 s on 16 vCPUs (AMD EPYC).", "r²SCAN+rVV10 single points in our DFT code, with a search for lower electronic states and Berry phases (95 atoms): 2,776 s on 8 vCPUs (Intel Xeon).", "r²SCAN single points in our DFT code, with a search for lower electronic states and Berry phases (95 atoms): 2,364 s on 8 vCPUs (Intel Xeon).", "PBEsol single points in our DFT code, with a search for lower electronic states and Berry phases (95 atoms): 533 s on 8 vCPUs (AMD EPYC).", "LDA single points in our DFT code, with a search for lower electronic states and Berry phases (95 atoms): 590 s on 8 vCPUs (Intel Xeon).", "HSE06 single points in our DFT code, with a search for lower electronic states, 2 runs (95 atoms): 14 to 82 s each on one H100."]}